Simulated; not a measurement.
{"formula": "In2SiSeS2", "space_group": "P-1", "property": "Bader charges", "method": {"name": "r²SCAN+rVV10, with Bader's analysis of the density", "program": "our DFT code", "known_error": "In our tests on over 100 crystals, our DFT code's and VASP's mean charges of an element differed by 0.01 e in the median, and by about 0.3 e at most, in perchlorates, where our DFT code's match a calculation with all the electrons."}, "notes": ["Sites are numbered by element in the order of the structure's list, and are given only where an element's atoms differ by 0.05 e or more.", "A Bader charge is not an oxidation state: in a salt it's usually smaller, and in an alloy it also counts how the atoms share the space.", "Our own script averages the atoms' charges, and gives any maximum of the density on a bond between two like atoms of a non-metal or metalloid to those atoms.", "The remaining notes are on the crystal's structure and ground state.", "The gap in r²SCAN+rVV10 is typically 20 to 30% too narrow, by our tests."], "structure": {"cell": {"a": 6.385, "b": 6.67, "c": 8.23, "alpha": 113.75, "beta": 93.2, "gamma": 102.16}, "sites": [["In", "2i", 0.0146, 0.3762, 0.1477], ["In", "2i", 0.2778, 0.2454, 0.6003], ["Si", "2i", 0.4501, 0.0745, 0.1806], ["Se", "2i", 0.3097, 0.7523, 0.566], ["S", "2i", 0.1277, 0.0224, 0.2253], ["S", "2i", 0.5015, 0.7538, 0.995]], "relaxed_in": "r²SCAN+rVV10", "starting_structure": "a calculated one from the Open Quantum Materials Database"}, "values": {"mean_charges_e": {"In": 0.65, "Si": 2.55, "Se": -1.15, "S": -1.35}, "charges_of_unlike_sites_e": {"S1": -1.29, "S2": -1.4}, "mean_basin_volumes_Å3": {"In": 28.3, "Si": 6.4, "Se": 34.2, "S": 28.9}}, "ground_state": {"method": "r²SCAN+rVV10", "program": "our DFT code", "energy_above_hull_meV_per_atom": 107, "magnetic_order": "none"}, "run_times": {"this_property": ["Our DFT code, r²SCAN+rVV10 single point with Bader charges (12 atoms, 144 k-points): 19 s on 16 vCPUs (AMD EPYC)."]}}